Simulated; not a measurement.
{"formula": "AgScSnS3", "space_group": "Pnma", "property": "Bader charges", "method": {"name": "r²SCAN, with Bader's analysis of the density", "program": "our DFT code", "known_error": "In our tests on over 100 crystals, our DFT code's and VASP's mean charges of an element differed by 0.01 e in the median, and by about 0.3 e at most, in perchlorates, where our DFT code's match a calculation with all the electrons."}, "notes": ["Sites are numbered by element in the order of the structure's list, and are given only where an element's atoms differ by 0.05 e or more.", "A Bader charge is not an oxidation state: in a salt it's usually smaller, and in an alloy it also counts how the atoms share the space.", "Our own script averages the atoms' charges, and gives any maximum of the density on a bond between two like atoms of a non-metal or metalloid to those atoms.", "The values leave out spin–orbit coupling.", "The remaining notes are on the crystal's structure and ground state.", "r²SCAN puts Cu's and Ag's filled d levels too high, so such a compound's gap is typically 0.6 to 1.1 eV too narrow, and can close."], "values": {"mean_charges_e": {"Ag": 0.35, "Sc": 1.86, "Sn": 1.01, "S": -1.07}, "charges_of_unlike_sites_e": {"S1": -1.06, "S2": -1.01, "S3": -1.14}, "mean_basin_volumes_Å3": {"Ag": 20.8, "Sc": 10.8, "Sn": 24.0, "S": 26.2}}, "structure": {"cell": {"a": 11.81, "b": 3.71, "c": 12.236}, "sites": [["Ag", "4c", 0.1932, 0.25, 0.1048], ["Sc", "4c", 0.4838, 0.25, 0.8599], ["Sn", "4c", 0.3342, 0.25, 0.4107], ["S", "4c", 0.0131, 0.25, 0.207], ["S", "4c", 0.2643, 0.25, 0.7991], ["S", "4c", 0.3953, 0.25, 0.052]], "relaxed_in": "r²SCAN", "starting_structure": "a calculated one from the Open Quantum Materials Database"}, "ground_state": {"method": "r²SCAN", "program": "our DFT code", "energy_above_hull_meV_per_atom": 70, "magnetic_order": "none"}, "run_times": {"this_property": ["Our DFT code, r²SCAN single point with Bader charges (24 atoms, 90 k-points): 23 s on 16 vCPUs (Intel Xeon)."]}}